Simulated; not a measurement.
{"formula": "Nd2Zn5Pb", "space_group": "Cmcm", "property": "orbital make-up of the electronic states", "method": {"name": "r²SCAN, with Löwdin's projections of the states", "program": "our DFT code", "known_error": "In our tests on 61 crystals, our DFT code and VASP agreed within 0.05 eV on a centre and 1 point on a share nine times in ten, but another choice of orbitals often changes a share by 10 to 60% of itself, and typically moves a centre by 0.1 eV, or by 0.3 for an early metal's d and 0.7 for a metal's p."}, "notes": ["Our DFT code projects the states on free atoms' orbitals, made orthogonal by Löwdin's method, and our own script averages over energy, so counts and shares are approximate.", "A shell's centre is the mean energy of the middle 80% of its filled states, over all its element's atoms, and its marks are the means around their 10% and 90% points. Its count includes its share of the bonds, so a formally empty shell has one too.", "In our tests against measurement (in arXiv:1505.05245 and arXiv:2007.11150), r²SCAN put the d states of Zn and Cd 1.6 to 3.2 eV too high.", "Energies are from the Fermi level, and states are counted down to −17 eV. A shell may have gaps between its marks, so its centre is a mean and needn't be a level. Weight in a distant band can pull a mark far out, and the centre too.", "Densities of states are of both spins, and are converged to about 5%, except beside narrow peaks and in dips. Those at the Fermi level are averaged over about 0.1 eV, so beside a steep edge they take in its tail.", "The rest of the states lies in shells that aren't named, such as most elements' outer s, or in no orbital, as between the atoms. Most metals' empty p shells aren't projected on, so their neighbours' counts and shares take in part of that weight.", "The d shell of Nd is wide enough to take in part of the neighbours' states, so its weight in the filled states and at the Fermi level can be too high.", "These states are calculated without spin–orbit coupling, which would split Pb 6p.", "The remaining notes are on the crystal's structure and ground state.", "Nd is calculated as trivalent, with its 4f electrons held in the core, so their moment and levels are left out. Its PAW file is pslibrary's, regenerated with an added f projector that was set by agreement with VASP.", "The ground state's values with spin–orbit coupling are our DFT code's without it, plus the changes that VASP finds in r²SCAN, since our DFT code can't add it with our PAW files that hold 4f electrons in the core."], "structure": {"cell": {"a": 4.436, "b": 16.624, "c": 9.08}, "sites": [["Nd", "4a", 0, 0, 0], ["Nd", "4c", 0, 0.2048, 0.25], ["Zn", "4c", 0, 0.3908, 0.25], ["Zn", "8f", 0, 0.1855, 0.6098], ["Zn", "8f", 0, 0.341, 0.5137], ["Pb", "4c", 0, 0.5536, 0.25]], "relaxed_in": "r²SCAN", "starting_structure": "a measured one from the Crystallography Open Database"}, "values": {"filled_shells": {"Nd 5d": {"electrons_per_atom": 2.7, "centre_eV": -1.94, "lower_mark_eV": -6.3, "upper_mark_eV": -0.3}, "Zn 3d": {"electrons_per_atom": 10.0, "centre_eV": -7.36, "lower_mark_eV": -7.9, "upper_mark_eV": -6.9}, "Pb 6s": {"electrons_per_atom": 1.6, "centre_eV": -9.01, "lower_mark_eV": -9.7, "upper_mark_eV": -5.2}, "Pb 6p": {"electrons_per_atom": 3.4, "centre_eV": -2.15, "lower_mark_eV": -4.8, "upper_mark_eV": -0.7}}, "states_at_the_fermi_level_per_eV_per_atom": 0.39, "mean_states_per_eV_per_atom_in_ranges_from_the_fermi_level": {"−1.5 to 0 eV": 0.53, "−0.3 to 0 eV": 0.4, "0 to 0.3 eV": 0.33, "0 to 1.5 eV": 0.32}, "shares_at_the_fermi_level_percent": {"Nd 5d": 57, "Pb 6p": 6, "Zn 3d": 1, "the rest": 35}, "states_at_the_fermi_level_per_eV_per_atom_of_its_element": {"Nd 5d": 0.89, "Zn 3d": 0.008, "Pb 6s": 0.007, "Pb 6p": 0.19}}, "ground_state": {"method": "r²SCAN", "program": "our DFT code", "energy_above_hull_meV_per_atom": 3, "magnetic_order_without_4f_moments": "none"}, "notes_on_the_results": {"notes": ["Within 1.5 eV of the Fermi level the density of states, per eV and atom and averaged over about 0.1 eV, is highest (0.72) at −0.80 eV. It stays above half of that from −2.08 to +0.08 eV, which reaches beyond those 1.5 eV. Within 1.5 eV of the Fermi level it is lowest (0.21) at +0.70 eV."]}, "run_times": {"this_property": ["Our DFT code, r²SCAN single point with density of states (16 atoms, 256 k-points, 1,800-point k-mesh for the density of states): 91 s on 16 vCPUs (AMD EPYC)."]}}